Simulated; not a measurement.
{"formula": "SrCo4As12", "space_group": "Im-3", "property": "electric field gradients and quadrupole couplings", "method": {"name": "r²SCAN", "program": "dft", "known_error": "In our tests on 74 crystals, none a known magnet or with a U, 83 quadrupole couplings lay typically 10% from the measured ones, but small ones can be far off, and in four salts with nearly degenerate d orbitals Fe's Mössbauer splittings were mostly 1.6 to 3 times too large."}, "notes": ["The gradients are for atoms at rest. Vzz is the tensor's principal value of largest size. A coupling is the size of eQVzz/h, for the isotope's tabulated quadrupole moment Q (Stone, IAEA, INDC(NDS)-0833, 2021).", "The gradients are those of the magnetic state, whose order, uneven filling of the orbitals or slight distortion can give a site a gradient or an asymmetry that the structure's symmetry forbids. Where it makes a site's atoms differ, the largest is given. An NQR line leaves out the hyperfine field of that order, which would split it.", "The remaining notes are on the crystal's structure and ground state.", "r²SCAN puts the magnetic metals Cr, Fe and Co too low in energy beside many of their compounds, so one that has been made can seem unstable, most of all where that element is among its competing phases.", "r²SCAN can give a metal moments that are too large, or that the real one lacks, and can choose the wrong order."], "caution": "Some of these results are doubtful; see the notes after them.", "structure": {"cell": {"a": 8.336}, "sites": [["Sr", "2a", 0, 0, 0], ["Co", "8c", 0.25, 0.25, 0.25], ["As", "24g", 0, 0.1537, 0.347]], "relaxed_in": "r²SCAN", "starting_structure": "a calculated one from the Alexandria database"}, "values": {"sites": {"Sr": {"Vzz_1e21_V_per_m2": 0.0}, "Co": {"Vzz_1e21_V_per_m2": -1.27, "asymmetry": 0.0, "isotope": "59Co", "quadrupole_coupling_size_MHz": 12.9, "highest_NQR_line_MHz": 2.76}, "As": {"Vzz_1e21_V_per_m2": -12.3, "asymmetry": 0.49, "Vzz_axis": "along ⟨100⟩", "isotope": "75As", "quadrupole_coupling_size_MHz": 92.2, "highest_NQR_line_MHz": 47.9}}}, "ground_state": {"method": "r²SCAN", "program": "dft", "energy_above_hull_meV_per_atom": 51, "magnetic_order": "ferromagnetic"}, "notes_on_the_results": {"notes": ["By Löwdin's projections, As's p orbital along the axis of Vzz holds 1.26 electrons, and the two across it 1.07 each on average. These counts move charge from anions to cations, so they compare only between sites with like neighbours, and to about 0.03 electron. In our tests an imbalance of under 0.2 electron followed the gradient poorly.", "At Co, a coarser mesh of k-points may change the gradient by up to a quarter, or by 0.04 × 10²¹ V/m² where it is small."]}, "run_times": {"this_property": ["r²SCAN single point with electric field gradients, 2 runs (17 atoms, spin-polarised): 38 s (9×9×9 k-mesh) and 40 s (7×7×7 k-mesh) on 16 vCPUs (AMD EPYC).", "r²SCAN single point (17 atoms, 8×8×8 k-mesh, spin-polarised): 44 s on 16 vCPUs (AMD EPYC).", "Together these used 33 vCPU-minutes."]}}